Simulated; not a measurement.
{"formula": "Y3FeIn3Ge2", "space_group": "P-62m", "property": "magnetic moments under pressure", "method": {"name": "r²SCAN, from cells of slightly less and more volume with the shape and atoms relaxed, at 0 K", "program": "dft", "known_error": "In our tests of r²SCAN on three strongly magnetic metals, the net moment's fall with pressure was within 12% of the measured one in two of them, but three times too small in YFe₂, and in 29 crystals whose d ln m/d ln V was 1 or more, another meta-GGA found no magnetic order in half, and typically differed by a factor of two in the rest."}, "notes": ["The remaining notes are on the crystal's structure and ground state.", "r²SCAN puts the magnetic metals Cr, Fe and Co too low in energy beside many of their compounds, so one that has been made can seem unstable, most of all where that element is among its competing phases.", "r²SCAN can give a metal moments that are too large, or that the real one lacks, and can choose the wrong order."], "caution": "Some of these results are doubtful; see the notes after them.", "values": {"log_moment_slope_with_log_volume": 0.86, "hydrostatic_bulk_modulus_GPa": 78.5}, "structure": {"cell": {"a": 7.337, "c": 4.237}, "sites": [["Y", "3f", 0.406, 0, 0], ["Fe", "1a", 0, 0, 0], ["In", "3g", 0.7604, 0, 0.5], ["Ge", "2d", "1/3", "2/3", 0.5]], "relaxed_in": "r²SCAN", "starting_structure": "a calculated one from the Alexandria database"}, "ground_state": {"method": "r²SCAN", "program": "dft", "energy_above_hull_meV_per_atom": 70, "magnetic_order": "antiferromagnetic"}, "notes_on_the_results": {"notes": ["Those differ slightly, which adds to the error of any difference between the runs, and can by itself fail a check.", "With 2% less and more volume (steps of 0.02 in ln V), and the shape and atoms relaxed, in the same magnetic order, the pressure changes by +1.64 and −1.50 GPa, which is a bulk modulus of 78.5 GPa. Each 1% of volume changes a by 0.35% and c by 0.30%.", "The integral of the spin density's size, which is 0.37 μB per atom, changes by −1.77% when squeezed and by +1.67% when stretched, so d ln m/d ln V is 0.86.", "Its elastic constants didn't settle whether the structure is mechanically stable, and these results are for it with its symmetry kept."]}, "run_times": {"this_property": ["r²SCAN relaxation in a fixed cell, 3 runs (18 atoms, 294 k-points, spin-polarised): from 63 s to 2.6 min (both of those: 2 steps) on 16 vCPUs (Intel Xeon), summing to 6.2 min.", "r²SCAN relaxation in a fixed cell, 2 runs (18 atoms, 294 k-points, spin-polarised, 3 steps): 4.5 to 4.8 min each on 16 vCPUs (Intel Xeon).", "Together these used 4.1 vCPU-hours."]}}